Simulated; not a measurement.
{"material": "amorphous SiO₂/largely crystalline HfO₂ with an oxide layer of 75% Po and 25% Dy", "family": "dipole layers between amorphous silica and largely crystalline hafnia", "design": {"dopant": "Dy", "codopant": "Po", "share": 75}, "added_cations_1e14_per_cm2": {"Dy": 1.81, "Po": 5.44}, "method": "Learned potentials made this structure. NEP89 quenched the two films, and PET-MAD relaxed them, and then, with every mass set to 25 u, melted the middle of the stack at 5000 K, held it at 3200 K for 4.5 ps, cooled it to 1400 K in 9 ps and then to 100 K, and relaxed it. r²SCAN in our DFT code at 500 eV (PAW, Γ point, dipole correction) then relaxed it for up to 12 steps, towards 0.12 eV/Å. Atoms tagged 0 stayed where the potentials put them, and those tagged 2 moved as one body. The undoped stacks' and crystalline oxides' values were calculated beforehand in our DFT code, with the same PAW files. A threshold shift is the vacuum step of a blank, which is the same stack with a layer of HfO₂, less this stack's. The learned potential is poor for open 4f shells, so it melted Y in place of Dy, and only the DFT relaxation tells the two apart. There Dy is trivalent, with its 4f electrons held in the core, so their levels are left out of the gap.", "check_against_measurements": "This method missed its check: for six elements, differences between mean shifts were 0.32 V off, where 0.25 was allowed and predicting no change gives 0.44. That supports a large change's direction, and not its size. The other quantities are unchecked. Measured with Dy alone, in other stacks: about −0.25 V from a 1 nm cap, of which an unknown share reached the interface (Van Elshocht et al., Journal of Vacuum Science and Technology B 27, 209, 2009). No measured shift was compared for Po.", "limits": "There is no silicon channel, gate metal or fixed charge, and the layer was put at the interface by hand. The potentials have no explicit long-range electrostatics. PET-MAD's energies favour large dipoles more than r²SCAN's do, so it probably exaggerates differences between layers. The slab's free faces can set its gap. The melt's height is fixed by an assumed volume for each oxide, which the added thickness mostly repeats.", "note": "This is one small glass. Its step scatters from glass to glass by 0.6 to 1.2 V, depending on the layer, so only the mean of many is a prediction. A state's shares are as our DFT code divides it among the atoms, and another division would give other shares.", "caution": "Some of these results are doubtful; see the notes after them.", "zero_of_the_shifts": "The blank only adds HfO₂ to HfO₂, which should shift nothing, yet its vacuum step lies 0.26 ± 0.05 V from that of the stack with no layer, for an unknown cause. So the zero of these shifts is unsure by about that much, and those from the blank were mostly more negative than the measured ones.", "threshold_shift_of_all_cells_V": {"mean": -0.756, "standard_error": 0.068, "cells": 127, "mean_from_the_stack_with_no_layer": -0.495}, "r2SCAN": {"vacuum_step_hafnia_less_silica_eV": -2.162, "slab_gap_eV": 3.007, "highest_filled_state_shares": {"O": 0.93, "Si": 0.0, "Hf": 0.04, "Po": 0.03, "Dy": 0.0}, "lowest_empty_state_shares": {"O": 0.44, "Si": 0.0, "Hf": 0.56, "Po": 0.01, "Dy": 0.0}, "threshold_shift_V": 0.487, "largest_force_left_eV_per_angstrom": 0.06, "dopants": {"Dy": {"effective_coordination_number": 5.94, "oxygen_bond_angstrom": 2.279, "share_of_its_oxygens_on_Si": 0.36, "share_of_its_oxygens_on_Hf": 0.73}, "Po": {"effective_coordination_number": 4.06, "oxygen_bond_angstrom": 2.122, "share_of_its_oxygens_on_Si": 0.22, "share_of_its_oxygens_on_Hf": 0.7}}, "Si_O_Si_bridges": 42, "oxygens_on_one_Si": 12, "O_O_bonds": 0}, "structure_from_the_learned_potentials": {"cell_angstrom": [10.5, 10.5, 30.0], "elements": "O O O Si O O O Si Si Si O O O O Si O O O O O O O O O O Si Si O O O Si Si O Si O O Si O O O Si Si Si O Si O O Si O O O O O O O O Si O Si O O Si Si O Si O Si Si O Si O O O Hf O O Hf O O Hf O O O Hf O O Hf Hf Hf O O Hf Hf O O O Hf Hf O O O O O O O Hf O Hf Hf Hf O O O O O O O Hf O O Hf O O Hf O Hf O O O Hf Hf O Hf O O O O O O O O Hf Hf O O Po O Po O O O O O Po Dy Dy O Po O O Po O O O O Po O", "tags": "10011101101011011000001010011010111000100000101001110010001011000011011122122111111212222111221121222212211112121222111122112111111121211222212111111111111111111111111", "positions_angstrom": [[7.126, 0.906, 12.482], [8.244, 7.063, 5.349], [1.873, 1.411, 7.168], [1.59, 3.641, 11.425], [2.887, 3.843, 10.468], [2.431, 6.357, 10.336], [1.326, 9.439, 7.438], [10.375, 5.07, 13.223], [9.806, 2.57, 9.819], [7.905, 9.722, 8.645], [0.99, 2.484, 21.018], [9.821, 8.393, 6.627], [9.048, 6.032, 13.253], [8.97, 9.916, 20.414], [4.308, 3.884, 6.558], [1.108, 9.148, 11.95], [5.511, 3.755, 10.38], [9.495, 9.501, 8.974], [7.973, 9.884, 5.434], [5.726, 4.216, 5.834], [7.394, 2.097, 5.702], [3.8, 10.243, 7.663], [9.065, 9.724, 11.883], [7.485, 3.846, 7.751], [7.295, 5.707, 9.566], [7.238, 3.66, 6.138], [0.405, 1.994, 6.918], [0.66, 2.519, 10.711], [5.059, 6.358, 10.55], [1.698, 5.361, 7.904], [3.483, 10.334, 14.05], [2.68, 9.256, 8.285], [5.622, 2.564, 14.564], [2.603, 9.491, 11.432], [8.759, 1.578, 10.528], [7.784, 0.582, 7.764], [1.443, 4.853, 6.374], [3.001, 4.612, 5.863], [3.631, 5.889, 12.671], [8.394, 4.509, 5.359], [8.338, 4.94, 8.609], [3.43, 1.327, 7.558], [1.965, 6.646, 8.844], [0.536, 7.417, 8.9], [7.395, 5.866, 13.577], [4.382, 4.26, 8.162], [9.274, 4.098, 9.645], [0.031, 8.687, 8.03], [7.431, 8.528, 7.606], [2.472, 9.76, 9.832], [3.184, 0.123, 12.435], [3.315, 6.566, 15.581], [0.649, 3.451, 6.281], [0.347, 5.81, 5.57], [7.216, 9.992, 10.08], [4.195, 2.248, 6.47], [9.213, 5.822, 5.886], [9.158, 5.789, 7.512], [6.199, 5.227, 10.674], [9.852, 1.128, 6.038], [4.666, 8.983, 16.958], [10.348, 9.592, 12.848], [8.248, 0.815, 6.21], [3.086, 7.684, 8.225], [8.273, 8.459, 6.191], [10.147, 2.132, 8.313], [3.683, 6.706, 11.303], [4.146, 3.412, 9.541], [3.798, 1.894, 9.03], [8.013, 0.318, 11.286], [3.648, 8.275, 11.607], [4.188, 3.574, 16.936], [9.187, 1.007, 22.375], [5.264, 9.844, 23.076], [4.142, 7.39, 19.347], [3.99, 2.701, 24.273], [5.463, 6.164, 22.763], [9.256, 7.843, 18.743], [9.466, 7.86, 21.909], [2.066, 4.279, 20.681], [1.146, 5.759, 14.083], [8.484, 5.365, 19.078], [1.709, 3.71, 15.607], [2.883, 7.727, 24.02], [5.037, 10.005, 14.424], [1.095, 4.377, 22.58], [5.357, 2.631, 22.733], [7.817, 0.964, 23.911], [0.426, 6.373, 22.563], [10.282, 3.702, 17.957], [7.357, 4.675, 14.683], [4.885, 8.115, 15.195], [2.643, 4.38, 23.882], [3.444, 9.682, 24.468], [8.83, 3.783, 22.033], [7.188, 6.778, 21.696], [0.025, 2.575, 22.84], [0.04, 9.599, 18.709], [6.062, 8.112, 23.565], [6.912, 5.952, 24.26], [3.849, 4.284, 22.237], [6.378, 4.35, 22.356], [3.192, 2.724, 19.866], [8.777, 9.485, 23.873], [1.189, 8.322, 23.11], [10.479, 5.898, 18.685], [1.892, 4.87, 18.734], [1.004, 2.115, 14.345], [7.228, 0.877, 20.26], [8.038, 7.586, 23.434], [7.696, 8.7, 16.132], [9.186, 2.634, 24.393], [0.093, 5.513, 20.691], [1.512, 2.71, 24.445], [1.614, 6.135, 24.324], [1.167, 0.718, 22.905], [6.75, 7.864, 18.701], [2.365, 1.012, 20.376], [0.407, 9.261, 16.797], [6.146, 0.476, 18.688], [10.274, 9.814, 22.312], [3.917, 7.754, 22.362], [9.05, 0.366, 17.857], [7.509, 4.109, 20.322], [6.201, 0.021, 24.651], [7.939, 8.108, 20.309], [3.617, 9.874, 19.991], [6.947, 3.064, 17.346], [1.109, 9.659, 20.725], [2.583, 8.03, 20.413], [8.837, 2.3, 17.461], [6.381, 9.376, 20.866], [7.949, 4.278, 23.758], [0.15, 1.802, 16.228], [6.48, 0.903, 22.346], [2.272, 6.288, 21.38], [10.178, 8.629, 14.137], [6.711, 2.716, 24.241], [9.342, 6.01, 23.77], [3.867, 0.905, 22.397], [4.068, 5.992, 24.282], [5.177, 9.197, 18.809], [2.742, 1.1, 24.044], [2.918, 8.846, 14.533], [1.246, 7.7, 19.005], [7.888, 6.967, 17.081], [10.036, 3.558, 13.765], [7.525, 2.689, 13.772], [8.117, 1.642, 15.466], [6.444, 7.09, 14.06], [2.117, 3.152, 12.895], [8.383, 2.427, 19.516], [6.844, 5.177, 12.159], [1.629, 2.88, 17.508], [9.284, 10.146, 15.644], [1.166, 7.636, 15.493], [0.584, 4.896, 11.741], [3.113, 4.876, 14.392], [5.798, 5.054, 19.58], [1.32, 0.785, 18.722], [5.43, 2.022, 16.542], [10.274, 6.416, 16.738], [2.718, 1.06, 14.8], [6.14, 2.543, 20.703], [5.745, 6.439, 16.68], [4.549, 5.572, 18.103], [10.463, 0.554, 13.629]]}, "structure_after_r2SCAN": {"cell_angstrom": [10.5, 10.5, 30.0], "elements": "O O O Si O O O Si Si Si O O O O Si O O O O O O O O O O Si Si O O O Si Si O Si O O Si O O O Si Si Si O Si O O Si O O O O O O O O Si O Si O O Si Si O Si O Si Si O Si O O O Hf O O Hf O O Hf O O O Hf O O Hf Hf Hf O O Hf Hf O O O Hf Hf O O O O O O O Hf O Hf Hf Hf O O O O O O O Hf O O Hf O O Hf O Hf O O O Hf Hf O Hf O O O O O O O O Hf Hf O O Po O Po O O O O O Po Dy Dy O Po O O Po O O O O Po O", "tags": "10011101101011011000001010011010111000100000101001110010001011000011011122122111111212222111221121222212211112121222111122112111111121211222212111111111111111111111111", "positions_angstrom": [[7.142, 0.858, 12.479], [8.244, 7.063, 5.349], [1.873, 1.411, 7.168], [1.597, 3.603, 11.365], [2.899, 3.849, 10.44], [2.427, 6.354, 10.338], [1.326, 9.439, 7.438], [10.367, 5.007, 13.131], [9.793, 2.555, 9.809], [7.905, 9.722, 8.645], [0.928, 2.35, 20.802], [9.821, 8.393, 6.627], [9.049, 5.972, 13.153], [8.909, 9.786, 20.212], [4.308, 3.884, 6.558], [1.106, 9.049, 11.856], [5.527, 3.717, 10.359], [9.495, 9.501, 8.974], [7.973, 9.884, 5.434], [5.726, 4.216, 5.834], [7.394, 2.097, 5.702], [3.8, 10.243, 7.663], [9.045, 9.665, 11.808], [7.485, 3.846, 7.751], [7.295, 5.716, 9.558], [7.238, 3.66, 6.138], [0.405, 1.994, 6.918], [0.662, 2.475, 10.683], [5.057, 6.318, 10.548], [1.698, 5.361, 7.904], [3.447, 10.272, 14.01], [2.68, 9.256, 8.285], [5.591, 2.556, 14.42], [2.599, 9.465, 11.39], [8.749, 1.568, 10.539], [7.784, 0.582, 7.764], [1.443, 4.853, 6.374], [3.001, 4.612, 5.863], [3.631, 5.944, 12.696], [8.394, 4.509, 5.359], [8.338, 4.94, 8.609], [3.43, 1.327, 7.558], [1.965, 6.646, 8.844], [0.536, 7.417, 8.9], [7.407, 5.803, 13.505], [4.382, 4.26, 8.162], [9.251, 4.083, 9.659], [0.031, 8.687, 8.03], [7.431, 8.528, 7.606], [2.468, 9.789, 9.814], [3.113, 0.108, 12.417], [3.246, 6.467, 15.538], [0.649, 3.451, 6.281], [0.347, 5.81, 5.57], [7.182, 9.987, 10.062], [4.195, 2.248, 6.47], [9.213, 5.822, 5.886], [9.158, 5.789, 7.512], [6.199, 5.196, 10.64], [9.852, 1.128, 6.038], [4.607, 8.865, 16.822], [10.346, 9.51, 12.736], [8.248, 0.815, 6.21], [3.086, 7.684, 8.225], [8.273, 8.459, 6.191], [10.147, 2.132, 8.313], [3.687, 6.703, 11.291], [4.157, 3.401, 9.523], [3.798, 1.894, 9.03], [7.999, 0.287, 11.255], [3.684, 8.284, 11.556], [4.159, 3.461, 16.769], [9.107, 0.871, 22.158], [5.184, 9.707, 22.858], [4.104, 7.25, 19.166], [3.91, 2.565, 24.056], [5.383, 6.028, 22.546], [9.242, 7.703, 18.591], [9.393, 7.727, 21.7], [2.006, 4.143, 20.482], [1.117, 5.68, 14.008], [8.41, 5.234, 18.823], [1.691, 3.622, 15.506], [2.803, 7.59, 23.802], [5.005, 9.929, 14.345], [1.015, 4.241, 22.363], [5.277, 2.495, 22.516], [7.737, 0.828, 23.694], [0.346, 6.237, 22.346], [10.279, 3.578, 17.813], [7.414, 4.64, 14.64], [4.847, 8.007, 15.071], [2.563, 4.244, 23.665], [3.364, 9.545, 24.251], [8.756, 3.654, 21.821], [7.116, 6.638, 21.478], [-0.055, 2.439, 22.623], [-0.027, 9.477, 18.526], [5.982, 7.976, 23.347], [6.832, 5.815, 24.043], [3.769, 4.148, 22.02], [6.298, 4.213, 22.139], [3.118, 2.566, 19.635], [8.697, 9.349, 23.656], [1.109, 8.185, 22.893], [10.431, 5.755, 18.469], [1.875, 4.737, 18.533], [0.993, 2.044, 14.237], [7.18, 0.76, 20.065], [7.958, 7.45, 23.217], [7.697, 8.591, 15.974], [9.106, 2.498, 24.175], [0.03, 5.38, 20.468], [1.432, 2.574, 24.228], [1.534, 5.999, 24.107], [1.087, 0.582, 22.687], [6.71, 7.746, 18.498], [2.307, 0.864, 20.2], [0.345, 9.169, 16.626], [6.086, 0.36, 18.503], [10.194, 9.678, 22.094], [3.837, 7.618, 22.144], [9.008, 0.265, 17.685], [7.43, 3.991, 20.098], [6.121, -0.115, 24.433], [7.885, 7.965, 20.104], [3.56, 9.729, 19.823], [6.918, 2.972, 17.183], [1.036, 9.508, 20.51], [2.517, 7.889, 20.202], [8.824, 2.201, 17.296], [6.326, 9.239, 20.671], [7.869, 4.141, 23.541], [0.108, 1.7, 16.073], [6.4, 0.766, 22.129], [2.199, 6.155, 21.18], [10.16, 8.541, 14.013], [6.631, 2.58, 24.024], [9.262, 5.874, 23.553], [3.787, 0.768, 22.18], [3.988, 5.856, 24.065], [5.145, 9.068, 18.661], [2.662, 0.964, 23.826], [2.873, 8.777, 14.441], [1.247, 7.552, 18.744], [7.854, 6.827, 16.868], [10.026, 3.48, 13.641], [7.496, 2.654, 13.665], [8.076, 1.56, 15.303], [6.439, 7.021, 13.953], [2.133, 3.118, 12.835], [8.342, 2.303, 19.334], [6.842, 5.074, 12.123], [1.62, 2.733, 17.376], [9.224, 10.052, 15.472], [1.125, 7.554, 15.376], [0.594, 4.859, 11.663], [3.071, 4.808, 14.321], [5.731, 4.95, 19.386], [1.296, 0.657, 18.522], [5.417, 1.945, 16.366], [10.146, 6.304, 16.54], [2.727, 1.01, 14.799], [6.088, 2.417, 20.485], [5.694, 6.339, 16.498], [4.493, 5.493, 17.921], [10.491, 0.476, 13.497]]}, "notes_on_the_results": {"known_limit": "Where our DFT code holds a lanthanide's 4f shell in the core, it uses pslibrary's PAW files with an added f projector. That projector was set by agreement with VASP, so a repeat in VASP isn't wholly independent. "}, "run_times": ["melt and quench of 2 cells with the learned potential PET-MAD, 64 runs (167 atoms): 2,096 to 4,806 s each on 4 vCPUs (AMD EPYC, Intel Xeon).", "r²SCAN relaxation in our DFT code, 128 runs (167 atoms): 538 to 2,374 s each on 16 vCPUs (AMD EPYC, Intel Xeon).", "HSE06 single point in our DFT code, 4 runs (167 atoms): 766 to 1,958 s each on 16 vCPUs (AMD EPYC, Intel Xeon)."]}